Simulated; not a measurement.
{"formula": "AgCuIn2S4", "space_group": "I-42m", "property": "point defect", "of": {"defect": "Cu vacancy"}, "method": {"name": "HSE06 supercell at one k-point, with the atoms held where r²SCAN left them after a search in PBEsol, and corrected for its size", "program": "VASP 6.6.1, with our DFT code for the band gap and the permittivities, and pydefect 0.10.1 for the correction"}, "notes": ["A shallow level's depth isn't the hybrid's own, since the model takes its mass and permittivity from the study in r²SCAN.", "The remaining notes are on the crystal's structure and ground state.", "r²SCAN puts Cu's and Ag's filled d levels too high, so such a compound's gap is typically 0.6 to 1.1 eV too narrow, and can close."], "caution": "Some of these results are doubtful; see the notes after them.", "structure": {"cell": {"a": 5.681, "c": 11.296}, "sites": [["Ag", "2a", 0, 0, 0], ["Cu", "2b", 0, 0, 0.5], ["In", "4d", 0, 0.5, 0.25], ["S", "8i", 0.2316, 0.2316, 0.3803]], "relaxed_in": "r²SCAN", "starting_structure": "a calculated one from the Alexandria database"}, "values": {"host_band_gap_eV": 1.08, "stable_charges": [0, -1], "transition_levels": [{"charges": "0/-1", "above_valence_band_eV": 0.08, "below_conduction_band_eV": 1.0, "kind": "shallow acceptor"}]}, "ground_state": {"method": "r²SCAN", "program": "our DFT code", "energy_above_hull_meV_per_atom": 6, "magnetic_order": "none"}, "notes_on_the_results": {"notes": ["Charges from +1 to −1 were calculated, in a supercell of 48 atoms whose images lie 10.6 Å apart. There, at one mean-value k-point, away from Γ, VASP relaxed six defect structures with PBEsol, and then, with r²SCAN, the best at each charge that the defect held. A relaxation stops, often at its first step in the second functional, once it is predicted to gain under 4 meV more in the first or 8 meV in the second, and that gain is counted. One that runs out of steps may have up to 50 meV left. The size correction (after Kumagai and Oba) uses a static permittivity of 9.9 to 11.2 by axis, from our DFT code's perturbation theory with r²SCAN. That functional gives this crystal a direct gap of only 0.31 eV, so the permittivity is a rough one, from a coarse k-mesh that avoids the points of high symmetry.", "VASP then ran HSE06 on two of the defect's structures and on the perfect cell, with the atoms held. Those are the states that were stable in r²SCAN or might become so, and the hybrid hasn't tested any other charge. The valence-band top is the perfect cell's highest level, moved by r²SCAN's step from its k-point to the true top, and the gap of 1.1 eV is HSE06's by our DFT code.", "As the Fermi level rises through the gap, the defect's charge goes from 0 to −1. (0/−1) is shallow: no deeper state of its hole was found, and a hydrogen-like model with a calculated band mass of 0.68 free-electron masses binds it by roughly 0.08 eV. No positive state was found to be stable in the gap.", "Counting from the valence-band top, the study from r²SCAN's energies, in the same gap, has (0/−1) shallow, about 0.08 eV from the valence-band top by a hydrogen-like model.", "At a charge of −1, its 4 nearest S (at first 2.30 Å away) move about 0.05 Å inwards.", "In HSE06 some of the charge is in a band at a charge of 0, so that state is left out.", "These further numbers aren't settled. A state at a charge of 0 isn't counted, since some of the charge is in a band. If it is counted, then by HSE06's own states, at 0 and −1, (0/−1) lies 0.15 eV above the valence-band top. The energy of so spread a hole depends on the cell. At its one k-point, the perfect crystal's highest filled level lies 0.09 eV below the valence-band top, and the hole gains up to 0.12 eV by exchange with itself."], "on_the_method": {"known_error": "This sort of defect wasn't checked systematically, but donors' levels deeper than 0.1 eV were 0.3 eV from measured ones on average, and anion vacancies' 0.5 eV."}}, "run_times": {"this_property": ["Our DFT code, r²SCAN single point (8 atoms, 75 k-points): 7 s on 4 vCPUs (AMD EPYC).", "Our DFT code, HSE06 single point (8 atoms, 75 k-points): 29 s on 16 vCPUs (AMD EPYC).", "Our DFT code, r²SCAN single point with band energies (8 atoms, 5×5×5 k-mesh, bands at 4 k-points): 8 s on 4 vCPUs (AMD EPYC).", "Our DFT code, r²SCAN DFPT permittivity and Born charges with their ground state (8 atoms, 75 k-points): 9.4 min on 4 vCPUs (AMD EPYC).", "Our DFT code, r²SCAN DFPT Γ-point phonons with their ground state (8 atoms, 75 k-points): 7.6 min on 16 vCPUs (AMD EPYC).", "pydefect, finite-size charge corrections, 6 runs: 2 to 3 s each on 4 vCPUs, summing to 14 s.", "Its runs, timed or not, include those on the perfect crystal, and the semilocal search for the defect's structures."]}}